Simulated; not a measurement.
{"formula": "BaFe2In9", "space_group": "P6/mmm", "property": "electric field gradients and quadrupole couplings", "method": {"name": "r²SCAN", "program": "dft", "known_error": "In our tests on 74 crystals, none a known magnet or with a U, 83 quadrupole couplings lay typically 10% from the measured ones, but small ones can be far off, and in four salts with nearly degenerate d orbitals Fe's Mössbauer splittings were mostly 1.6 to 3 times too large."}, "notes": ["The gradients are for atoms at rest. Vzz is the tensor's principal value of largest size. A coupling is the size of eQVzz/h, for the isotope's tabulated quadrupole moment Q (Stone, IAEA, INDC(NDS)-0833, 2021). A site's number counts its element's sites in the structure's order.", "Spin–orbit coupling is left out, which can move the gradients at and beside In. In our tests it moved some heavy elements' by next to nothing, and Bi's in Bi₂Se₃ by over half.", "The remaining notes are on the crystal's structure and ground state.", "r²SCAN puts the magnetic metals Cr, Fe and Co too low in energy beside many of their compounds, so one that has been made can seem unstable, most of all where that element is among its competing phases.", "r²SCAN can give a metal moments that are too large, or that the real one lacks, and can choose the wrong order."], "caution": "Some of these results are doubtful; see the notes after them.", "structure": {"cell": {"a": 8.917, "c": 4.264}, "sites": [["Ba", "1a", 0, 0, 0], ["Fe", "2c", "1/3", "2/3", 0], ["In", "3f", 0.5, 0, 0], ["In", "6m", 0.2075, 0.415, 0.5]], "relaxed_in": "r²SCAN", "starting_structure": "a calculated one from the Alexandria database"}, "values": {"sites": {"Ba": {"Vzz_1e21_V_per_m2": -0.7, "asymmetry": 0.32, "isotope": "137Ba", "quadrupole_coupling_size_MHz": 3.98, "highest_NQR_line_MHz": 2.03}, "Fe": {"Vzz_1e21_V_per_m2": 4.35, "asymmetry": 0.16}, "In1": {"Vzz_1e21_V_per_m2": -26.3, "asymmetry": 0.17, "Vzz_axis": "at right angles to c (towards a neighbouring Fe)", "isotope": "115In", "quadrupole_coupling_size_MHz": 491, "highest_NQR_line_MHz": 81.6}, "In2": {"Vzz_1e21_V_per_m2": 5.5, "asymmetry": 0.21, "Vzz_axis": "at right angles to c", "isotope": "115In", "quadrupole_coupling_size_MHz": 103, "highest_NQR_line_MHz": 17.0}}}, "ground_state": {"method": "r²SCAN", "program": "dft", "energy_above_hull_meV_per_atom": 95, "magnetic_order": "antiferromagnetic"}, "notes_on_the_results": {"notes": ["By Löwdin's projections, In1's p orbital along the axis of Vzz holds 0.89 electrons, and the two across it 0.60 each on average; In2's p orbital along the axis of Vzz holds 0.62 electrons, and the two across it 0.71 each on average. These counts move charge from anions to cations, so they compare only between sites with like neighbours, and to about 0.03 electron. In our tests such counts followed large changes of a gradient, but not always those of about 10%.", "At Ba and Fe, a coarser mesh of k-points may change the gradient by up to a quarter, or by 0.04 × 10²¹ V/m² where it is small.", "The gradients are those of the magnetic state, whose order, uneven filling of the orbitals or slight distortion can give a site a gradient or an asymmetry that the structure's symmetry forbids. Where it makes a site's atoms differ, the largest is given. Vzz runs from −26.3 to −24.8 at In1 and from +4.70 to +5.50 at In2. An NQR line leaves out the hyperfine field of that order, which would split it."]}, "run_times": {"this_property": ["r²SCAN single point with electric field gradients, 2 runs (24 atoms, spin-polarised): 99 s (330 k-points) and 1.9 min (144 k-points) on 16 vCPUs.", "r²SCAN single point (24 atoms, 144 k-points, spin-polarised): 70 s on 16 vCPUs (AMD EPYC).", "Together these used 75 vCPU-minutes."]}}